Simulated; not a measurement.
{"formula": "LaAgW2O8", "space_group": "P-1", "property": "large polarons", "method": {"name": "r²SCAN, by Fröhlich's model and Feynman's solution of it, from the band masses, the Born charges and the vibrations at Γ", "program": "dft", "known_error": "In our tests on six simple semiconductors and halides, the electrons' coupling lay within 20% of the value that follows from measurements in five (listed by Devreese, arXiv:cond-mat/0004497) and was half of it in CuCl (whose measured phonon we took from memory), and holes, edges of d or f bands and compounds of Pb, Bi or Po weren't tested."}, "notes": ["Spin–orbit coupling is left out. Where an edge is made of the levels of W, other than s levels, it can change that carrier's mass severalfold, and the other values change with the mass.", "Masses are in electron masses, at the polar phonons' energy from each band edge, and α is the Fröhlich coupling. The model leaves out short-range forces, which can trap a carrier whatever its α.", "Here k is in the reciprocal vectors of the cell that is given.", "The remaining notes are on the crystal's structure and ground state.", "r²SCAN puts Cu's and Ag's filled d levels too high, so such a compound's gap is typically 0.8 to 1.5 eV too narrow, and can close."], "caution": "Some of these results are doubtful; see the notes after them.", "structure": {"cell": {"a": 5.18, "b": 5.892, "c": 6.502, "alpha": 64.84, "beta": 68.47, "gamma": 87.22}, "sites": [["Ag", "1a", 0, 0, 0], ["La", "1e", 0.5, 0.5, 0], ["W", "2i", 0.2646, 0.8291, 0.4765], ["O", "2i", 0.1253, 0.1806, 0.3197], ["O", "2i", 0.2452, 0.7314, 0.2601], ["O", "2i", 0.2888, 0.5386, 0.7112], ["O", "2i", 0.38, -0.0207, 0.7091]], "relaxed_in": "r²SCAN", "starting_structure": "a calculated one from the Alexandria database"}, "values": {"electron_frohlich_coupling": null, "electron_polaron_binding_meV": null, "electron_polaron_mass_m_e": null, "hole_frohlich_coupling": null, "hole_polaron_binding_meV": null, "hole_polaron_mass_m_e": null, "mean_longitudinal_polar_phonon_meV": null}, "ground_state": {"method": "r²SCAN", "program": "dft", "energy_above_hull_meV_per_atom": 33, "magnetic_order": "none"}, "notes_on_the_results": {"notes": ["A polar vibration is so soft that the coupling depends on small errors in the forces. The lowest polar one lies at 19 cm⁻¹, and its kinetic energy is 52% Ag, 18% La, 16% W and 14% O. Adding (2.5 meV)² to the square of each vibration's energy changes the coupling by more than our limit of 8%.", "ε∞ is 4.60 and ε₀ is too large to be sure of, and 1/ε∞ − 1/ε₀, as a mean over directions, is 0.185. The longitudinal polar modes that screen most lie between 5 and 111 meV. One mean stands for them only roughly. Of all this, only ε∞ counts as a value.", "Electrons, at a point near k = (−0.16, 0.55, 0.35): the conductivity mass is 1.6, and α uses ⟨√m⟩² = 1.7. Summed over the polar modes, α is 5.72, and with a mean phonon of 33 meV the length √(ħ/2mω) is 8.4 Å. The polaron is bound by 207 meV, and its mass is 12. By direction and band, the masses run from about 1.1 to 3.9 or more, so one mass stands for them only roughly. The polaron's binding and mass are unsure, since so strongly coupled a carrier may well trap itself and hop, which a large polaron's model doesn't describe. None of these numbers for the electrons counts as a value, since they rest on that soft vibration.", "Holes, at the zone-boundary point k = (0.5, 0, 0): the conductivity mass is 1.6, and α uses ⟨√m⟩² = 1.8. Summed over the polar modes, α is 6.02, and with a mean phonon of 32 meV the length √(ħ/2mω) is 8.1 Å. The polaron is bound by 218 meV, and its mass is 22. With the band's anisotropy, the coupling is taken to add to the polaron's mass as α = 6.95 would in a round band. By direction and band, the masses run from about 0.81 to 4.5 or more, so one mass stands for them only roughly. The polaron's binding and mass are unsure, since so strongly coupled a carrier may well trap itself and hop, which a large polaron's model doesn't describe. None of these numbers for the holes counts as a value, since they rest on that soft vibration.", "The lowest vibration at Γ, at 19 cm⁻¹, is too near zero to tell whether the crystal would distort.", "The remaining notes are on the crystal's structure and ground state.", "The crystal lies 33 meV per atom above another structure of this formula, one built by analogy with a form of GdAgW₂O₈, in space group C2/m."]}, "run_times": {"this_property": ["r²SCAN DFPT Γ-point phonons, permittivity and Born charges with their ground state (12 atoms, 96 k-points, further k-points of its own for the field's response): 63 s on 16 vCPUs (Intel Xeon).", "r²SCAN DFPT Γ-point phonons with their ground state (12 atoms, 392 k-points): 2.5 min on 16 vCPUs (Intel Xeon).", "r²SCAN single point with band energies, 2 runs (12 atoms, 64 k-points): 9 s (bands at 189 k-points) and 12 s (bands at 393 k-points) on 16 vCPUs (Intel Xeon).", "r²SCAN single point with band energies (12 atoms, 64 k-points, bands at 1 k-point): 18 s on 4 vCPUs (Intel Xeon).", "Together these used 63 vCPU-minutes."]}}